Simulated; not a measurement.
{"formula": "Hg2Sb3Cl", "space_group": "C2/c", "property": "Mössbauer parameters", "of": {"nucleus": "121Sb"}, "method": {"name": "r²SCAN+rVV10", "program": "dft", "known_error": "In our tests its isomer shifts missed 16 measured ones by 0.5 mm/s on average, and its quadrupole couplings missed 83 measured ones of various elements, three of them Sb's, by 10% in the median."}, "notes": ["The parameters are for atoms at rest. Velocities are for the γ ray of 37.13 keV. The coupling is eQVzz, for the ground level's tabulated quadrupole moment Q of −543 mb (Stone, IAEA, INDC(NDS)-0833, 2021). A site's number counts its element's sites in the structure's order.", "The isomer shift is against InSb, from the density at the nucleus by a straight line that is fitted to the measured shifts of 16 sites. In our tests that line put InSb itself at +0.47 mm/s, and not at zero. How well it ranks similar crystals hasn't been tested.", "Spin–orbit coupling is left out, which can move the gradients at and beside Hg and Sb. In our tests it moved some heavy elements' by next to nothing, and Bi's in Bi₂Se₃ by over half.", "Where the asymmetry is near 1, the signs and Vzz's axis say little.", "The remaining notes are on the crystal's structure and ground state.", "Without spin–orbit coupling, a narrow gap in r²SCAN+rVV10 of a compound of Sb, Te, Hg or Tl can be too wide as well as too narrow."], "values": {"sites": {"Sb1": {"isomer_shift_mm_per_s": -0.33, "quadrupole_coupling_mm_per_s": 6.5, "Vzz_1e21_V_per_m2": -14.8, "asymmetry": 0.94, "Vzz_axis": "at 35° to its shortest bond (to Hg)"}, "Sb2": {"isomer_shift_mm_per_s": -2.13, "quadrupole_coupling_mm_per_s": 7.92, "Vzz_1e21_V_per_m2": -18.1, "asymmetry": 0.61, "Vzz_axis": "at 35° to its shortest bond (to Hg)"}}, "mean_isomer_shift_mm_per_s": -1.53}, "structure": {"cell": {"a": 7.982, "b": 10.436, "c": 9.075, "beta": 103.58}, "sites": [["Hg", "8f", 0.2281, 0.1461, 0.1491], ["Sb", "4e", 0, 0.297, 0.25], ["Sb", "8f", 0.1648, 0.4493, 0.4989], ["Cl", "4e", 0, 0.8295, 0.25]], "relaxed_in": "r²SCAN+rVV10", "starting_structure": "a calculated one, made by putting other elements into a structure from the Materials Project or the Crystallography Open Database and relaxing it with the learned potential PET-OMat"}, "ground_state": {"method": "r²SCAN+rVV10", "program": "dft", "energy_above_hull_meV_per_atom": 15, "magnetic_order": "none"}, "notes_on_the_results": {"notes": ["By Löwdin's projections, Sb1's valence shell holds 1.72 s and 3.53 p electrons, of which the p orbital along the axis of Vzz holds 1.37 electrons, and the two across it 1.08 each on average; Sb2's valence shell holds 1.82 s and 3.37 p electrons, of which the p orbital along the axis of Vzz holds 1.35 electrons, and the two across it 1.01 each on average. These counts move charge from anions to cations, so they compare only between sites with like neighbours, and to about 0.03 electron. In our tests such counts followed large changes of a gradient, but not always those of about 10%. In a few test crystals an s electron was worth about −19 mm/s of shift, and a p electron +1."]}, "run_times": {"this_property": ["r²SCAN+rVV10 single point with electric field gradients (12 atoms, 120 k-points): 20 s on 16 vCPUs (Intel Xeon).", "r²SCAN+rVV10 single point (12 atoms, 120 k-points): 26 s on 16 vCPUs (Intel Xeon).", "Together these used 12 vCPU-minutes."]}}